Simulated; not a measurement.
{"formula": "Pd3Bi2P", "space_group": "Cmcm", "property": "Bader charges", "method": {"name": "r²SCAN, with Bader's analysis of the density", "program": "our DFT code", "known_error": "In our tests on over 100 crystals, our DFT code's and VASP's mean charges of an element differed by 0.01 e in the median, and by about 0.3 e at most, in perchlorates, where our DFT code's match a calculation with all the electrons."}, "notes": ["Sites are numbered by element in the order of the structure's list, and are given only where an element's atoms differ by 0.05 e or more.", "A Bader charge is not an oxidation state: in a salt it's usually smaller, and in an alloy it also counts how the atoms share the space.", "Our own script averages the atoms' charges, and gives any maximum of the density on a bond between two like atoms of a non-metal or metalloid to those atoms.", "Electrons between the atoms, as in an electride, count as an atom's unless the density has a maximum there.", "The values leave out spin–orbit coupling."], "structure": {"cell": {"a": 11.392, "b": 7.909, "c": 5.577}, "sites": [["Pd", "4c", 0, 0.0599, 0.25], ["Pd", "8e", 0.3725, 0, 0], ["Bi", "8g", 0.1757, 0.8283, 0.25], ["P", "4c", 0, 0.3463, 0.25]], "relaxed_in": "r²SCAN", "starting_structure": "a calculated one from the Alexandria database"}, "values": {"mean_charges_e": {"Pd": -0.28, "Bi": 0.41, "P": 0.02}, "charges_of_unlike_sites_e": {"Pd1": -0.33, "Pd2": -0.25}, "mean_basin_volumes_Å3": {"Pd": 18.9, "Bi": 26.4, "P": 15.9}}, "ground_state": {"method": "r²SCAN", "program": "our DFT code", "energy_above_hull_meV_per_atom": 102, "magnetic_order": "none"}, "notes_on_the_results": {"notes": ["The remaining notes are on the crystal's structure and ground state.", "The crystal's relaxation began in space group C2/c with 12 atoms in the primitive cell, and ended within 0.03 Å of the higher symmetry of space group Cmcm."]}, "run_times": {"this_property": ["Our DFT code, r²SCAN single point with Bader charges (12 atoms, 384 k-points): 27 s on 16 vCPUs (Intel Xeon)."]}}